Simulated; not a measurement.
{"formula": "RbMnAs", "space_group": "P4/nmm", "property": "effective masses", "method": {"name": "r²SCAN+rVV10 without spin–orbit coupling or phonons, as the bare bands' conductivity masses, averaged over each edge's carriers at 300 K", "program": "The DFT code and BoltzTraP2 26.3.1", "known_error": "We have no test on magnets, whose masses depend strongly on the functional."}, "notes": ["A carrier's mass is the harmonic mean over directions.", "The distance to the next band is the least at one k-point, among the states within 0.1 eV of the edge.", "Spin–orbit coupling splits a degenerate valence top, and can make the holes' density-of-states mass lighter.", "The moments are held in their order, which a real crystal may have lost at 300 K. Another order, even of nearly the same energy, can halve or double a heavy mass.", "Values are capped at 50 mₑ. A heavier mass is only rough, and the interpolation's noise can make it far too light.", "The remaining notes are on the crystal's structure and ground state.", "Without a U, the gap in r²SCAN+rVV10 of a compound with moments on an open d shell can be several times too narrow.", "r²SCAN+rVV10 can choose the wrong magnetic order, or give one to a crystal that really has none."], "structure": {"origin_choice": 2, "cell": {"a": 4.381, "c": 8.14}, "sites": [["Rb", "2c", 0.25, 0.25, 0.3555], ["Mn", "2a", 0.75, 0.25, 0], ["As", "2c", 0.25, 0.25, 0.8271]], "relaxed_in": "r²SCAN+rVV10", "starting_structure": "a measured one from the Crystallography Open Database"}, "values": {"electron_mass_mₑ": 0.31, "electron_masses_by_direction_mₑ": {"in the ab plane": 0.29, "along c": 0.36}, "electron_density_of_states_mass_mₑ": 0.29, "effective_density_of_conduction_states_at_300_K_per_cm3": 3.9e+18, "distance_to_the_next_conduction_band_of_its_spin_eV": 0.16, "hole_mass_mₑ": 0.83, "hole_masses_by_direction_mₑ": {"in the ab plane": 0.55, "along c": "over 50"}, "hole_density_of_states_mass_mₑ": 2.8, "effective_density_of_valence_states_at_300_K_per_cm3": 1.2e+20, "distance_to_the_next_valence_band_of_its_spin_eV": 0.0}, "ground_state": {"method": "r²SCAN+rVV10", "program": "dft", "energy_above_hull_meV_per_atom": 0, "magnetic_order": "antiferromagnetic"}, "notes_on_the_results": {"notes": ["Holes: 0.55 mₑ in the ab plane and 150 along c, with a harmonic mean of 0.83. Their density-of-states mass, with all bands and valleys, is 2.78 mₑ. Two bands of one spin meet at the edge.", "The magnetic cell is twice as large as the crystal's primitive cell. That folds the bands, so the next band can be the same one, brought from another wavevector."]}, "run_times": {"this_property": ["r²SCAN+rVV10 single point with band energies, 7 runs (12 atoms, 144 k-points, spin-polarised): from 8 s (bands at 1 k-point) to 47 s (bands at 320 k-points) on 16 vCPUs (AMD EPYC), summing to 3.0 min.", "BoltzTraP2, band interpolation and Boltzmann transport (12 atoms, 16 bands, 556 irreducible k-points): 13 s on 4 vCPUs (Intel Xeon).", "Together these used 49 vCPU-minutes."]}}